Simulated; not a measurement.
{"formula": "Li4PbCrO6", "space_group": "C2", "property": "band gap", "method": {"name": "HSE06, without phonons or spin–orbit coupling, but for the values that name the coupling", "program": "dft", "known_error": "In our tests on 44 magnetic insulators of 3d metals, HSE06 missed the measured gap, mostly an edge of absorption, by 0.7 eV on average, and was usually too wide."}, "notes": ["Whether the gap is direct is judged in the zone of the magnetic cell, which is twice as large as the crystal's primitive cell and folds its bands.", "Excitations within a partly filled d shell can absorb light far below this gap.", "That is with the moments along c, and is only an estimate, since a magnet's band edges may be other states in the two methods.", "The remaining notes are on the crystal's structure and ground state.", "r²SCAN can choose the wrong magnetic order, or give one to a crystal that really has none."], "structure": {"cell": {"a": 5.261, "b": 9.222, "c": 5.128, "beta": 108.56}, "sites": [["Li", "2a", 0, 0, 0], ["Li", "2a", 0, 0.2837, 0], ["Li", "2a", 0, 0.6782, 0], ["Li", "2b", 0, 0.8088, 0.5], ["Pb", "2b", 0, 0.4845, 0.5], ["Cr", "2b", 0, 0.1469, 0.5], ["O", "4c", 0.2362, 0.1517, 0.269], ["O", "4c", 0.2182, 0.0146, 0.7341], ["O", "4c", 0.2194, 0.3058, 0.7322]], "relaxed_in": "r²SCAN", "starting_structure": "a calculated one from the Open Quantum Materials Database"}, "values": {"band_gap_eV": 2.7, "gap_type": "indirect", "least_direct_gap_eV": 2.74, "band_gap_with_spin_orbit_eV": 2.7}, "ground_state": {"method": "r²SCAN", "program": "dft", "energy_above_hull_meV_per_atom": 88, "band_gap_eV": 0.82, "band_gap_with_spin_orbit_eV": 0.82, "magnetic_order": "antiferromagnetic"}, "notes_on_the_results": {"notes": ["Spin–orbit coupling doesn't change the gap in r²SCAN on this structure, and so is taken not to change HSE06's."]}, "run_times": {"this_property": ["HSE06 single point with band energies (24 atoms, 32 k-points, bands at 6 k-points, spin-polarised): 45 s on 16 vCPUs (AMD EPYC)."]}}